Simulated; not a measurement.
{"material": "amorphous Ti₈₅Ba₁₀Zr₅ oxide", "nominal_atomic_percent": {"Ba": 3.45, "O": 65.52, "Ti": 29.31, "Zr": 1.72}, "how_its_cells_were_made": "The learned potential PET-MAD-S 1.6 cooled 6 melts of about 100 atoms (starting temperature 2900 to 3300 K) at 63 to 72 K/ps, with its pressure corrected to DFT's, to 45% of their starting temperature, and then to 300 K in a few ps. VASP, in r²SCAN+rVV10 without spin, then relaxed each glass's atoms and volume at 0 K. Springs kept the hot anions from pairing. So fast a quench leaves more disorder than a real glass has, and the composition may really crystallise or unmix.", "cell": "Number 5 of 6. One cell's values scatter about the glass's.", "atoms_in_the_cell": {"Ba": 3, "O": 65, "Ti": 29, "Zr": 2}, "structure": {"method": "A learned potential's quench, last relaxed in r²SCAN+rVV10 by our DFT code.", "cubic_cell_side_angstrom": 10.587, "positions_angstrom": {"Ba": [[6.0, 1.88, 5.91], [2.63, 7.91, 6.66], [8.71, 2.51, 3.2]], "O": [[6.26, 2.61, 2.31], [9.81, 8.42, 2.79], [6.15, 0.33, 8.06], [5.05, 7.81, 1.17], [9.77, 5.79, 4.74], [8.21, 6.91, 10.48], [8.84, 8.62, 5.35], [1.77, 6.32, 4.51], [3.73, 8.2, 3.78], [5.58, 8.87, 9.71], [0.94, 0.64, 9.7], [0.4, 1.12, 6.94], [0.33, 5.81, 1.83], [0.95, 9.41, 5.11], [7.71, 8.41, 7.91], [9.75, 3.55, 8.79], [5.72, 0.58, 0.23], [4.99, 9.96, 2.44], [7.37, 4.44, 4.58], [1.77, 5.35, 7.01], [1.94, 4.76, 0.28], [4.5, 3.29, 0.72], [2.88, 7.21, 9.83], [5.38, 8.52, 6.1], [8.56, 0.37, 6.77], [8.77, 9.54, 9.88], [7.84, 4.09, 0.41], [6.6, 8.0, 3.67], [2.01, 9.92, 2.35], [3.24, 1.91, 6.8], [2.88, 10.15, 7.97], [1.42, 1.31, 4.0], [10.28, 3.9, 6.35], [0.36, 6.14, 9.41], [2.34, 3.59, 5.34], [0.19, 8.17, 0.2], [6.2, 3.05, 9.26], [4.85, 4.09, 6.84], [1.72, 3.17, 8.48], [2.1, 2.28, 1.19], [10.5, 8.83, 7.64], [4.74, 5.86, 4.43], [3.25, 9.91, 0.29], [5.76, 5.68, 10.22], [8.15, 6.12, 2.55], [0.47, 3.81, 3.55], [9.53, 6.09, 7.45], [6.76, 10.45, 4.4], [2.99, 4.61, 2.64], [4.22, 2.57, 3.91], [9.46, 0.17, 4.1], [8.72, 1.41, 8.95], [8.03, 1.62, 0.74], [2.55, 7.18, 1.83], [10.52, 0.2, 1.51], [10.28, 3.14, 1.07], [5.84, 5.26, 2.26], [3.99, 0.11, 4.99], [8.06, 3.09, 6.61], [3.37, 1.61, 9.51], [7.12, 5.41, 7.66], [7.75, 9.53, 1.79], [4.98, 6.81, 8.07], [3.76, 4.49, 8.95], [7.32, 6.6, 5.61]], "Ti": [[4.76, 3.72, 2.49], [1.2, 3.92, 1.87], [6.51, 6.06, 3.94], [7.84, 10.38, 8.37], [1.85, 1.11, 8.13], [8.33, 4.98, 6.12], [0.6, 10.35, 3.58], [6.3, 2.32, 0.48], [2.97, 3.37, 10.11], [1.79, 0.52, 0.7], [5.68, 4.6, 8.49], [9.07, 2.78, 10.4], [0.89, 4.72, 5.12], [0.25, 4.91, 8.03], [3.21, 6.3, 3.46], [5.15, 9.39, 4.45], [7.25, 5.72, 0.84], [10.02, 9.74, 6.16], [1.45, 6.67, 0.31], [6.06, 9.45, 1.05], [6.47, 7.37, 7.05], [4.71, 7.19, 9.91], [2.96, 1.73, 4.87], [9.42, 2.19, 7.39], [9.54, 9.37, 0.98], [9.83, 6.57, 3.08], [3.06, 3.81, 7.14], [3.45, 8.85, 1.98], [8.03, 9.26, 3.85]], "Zr": [[9.47, 7.61, 8.99], [4.46, 10.54, 9.16]]}}, "density": {"method": "The volume that VASP's r²SCAN+rVV10 gave after the learned potential's quench.", "known_error": "It was 4% from the measured density (root mean square) in 45 oxide glasses and dense films.", "g_per_cm3": 4.23}, "thermal_conductivity": {"method": "Calculated by the harmonic theory of Allen and Feldman, in r²SCAN+rVV10 without spin, by our plane-wave PAW DFT code. That relaxed the cell's atoms again at its volume, to 0.003 eV/Å, and found its force constants by perturbation theory, at 500 eV and Γ. They were interpolated to 4×4×4 wavevectors, with the long-ranged forces of the Born charges. A mode's diffusivity sums its couplings to the others by the heat flux, and we gave that sum's delta function a Gaussian's standard deviation of 1.2 meV, which is four spacings of the lower half of the modes. The modes have Bose–Einstein statistics, and the structure is frozen at every temperature. Anharmonicity, the long free paths of sound waves, any electrons' heat and a film's interfaces are left out.", "known_error": "It usually reads low, and it failed its check on films. For about 55 bulk oxide glasses at room temperature, it gave a median 0.8 of the measured value, and 0.65 to 1.1 for eight in ten. About a quarter of those were measured as diffusivities, which we multiplied by our own heat capacities. For 19 oxide and nitride films the median was 0.8 too, but that range was 0.5 to 1.6, and it predicted the changes between one laboratory's films no better than assuming none. In–Zn and In–Ga–Zn oxides read 0.45 to 0.75, and no oxide of Hf or Zr could be checked. Other temperatures are nearly unchecked, and the cold values can be much lower still, as Si₃N₄'s was at 100 K.", "at_300_k_w_per_m_k": 1.07, "along_x_y_and_z_at_300_k_w_per_m_k": [1.13, 0.981, 1.1], "by_temperature_w_per_m_k": {"100 K": 0.484, "150 K": 0.709, "200 K": 0.872, "250 K": 0.988, "300 K": 1.07, "400 K": 1.17, "500 K": 1.23, "600 K": 1.27}}, "dielectric_response": {"method": "Perturbation theory in r²SCAN+rVV10 by our DFT code, on a shifted 2×2×2 mesh, with the ions' part from the harmonic modes at Γ. One soft mode can dominate that part in a cell.", "known_error": "These weren't themselves checked against measurements. In 356 oxide cells both constants were a median 2% above those of a method in VASP, whose static constant erred by about 25% against measured oxides. That one was 1.6 to 1.8 times too high for five of nine films with much La or Zr, and only 0.4 to 0.6 of the four highest measured constants, those of Nb₂O₅, SrTa₂O₆, LaLuO₃ and a bismuth borate.", "electronic_dielectric_constant": 5.24, "static_dielectric_constant": 28.1, "mean_born_charges_e": {"Ba": 2.99, "O": -2.65, "Ti": 5.24, "Zr": 5.57}}, "run_times": ["r²SCAN+rVV10 relaxation, perturbation theory with a field and Allen–Feldman sums in our DFT code (99 atoms): 562 s on 16 vCPUs (AMD EPYC)."]}